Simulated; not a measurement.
{"formula": "Ca4CoO6", "space_group": "R-3c", "property": "lattice thermal conductivity", "of": {"temperature_K": 300}, "method": {"name": "the phonons' Boltzmann equation with three-phonon, four-phonon and isotope scattering but none by spins, and wave-like tunnelling between branches, on forces from r²SCAN+U", "program": "The DFT code, phono3py 4.13 and FourPhonon 1.3, with our own scripts for the force constants", "known_error": "Our test against measurement left out runs that failed such a check."}, "notes": ["The crystal is taken as perfectly ordered, and any mixing of its elements on one kind of site, as in a solid solution, would usually lower the conductivity, and greatly if their masses differ widely.", "An element's sites are numbered in the order in which the structure lists them.", "Wavevectors q are in the reciprocal axes of the conventional cell.", "The remaining notes are on the crystal's structure and ground state.", "In our tests on oxides, the gap in r²SCAN with a U missed measured ones by 0.5 eV on average, and was about as often too wide as too narrow.", "r²SCAN+U can choose the wrong magnetic order, or give one to a crystal that really has none."], "caution": "Some of these results are doubtful; see the notes after them.", "values": {"conductivity_W_per_m_K": null}, "structure": {"cell": {"a": 9.114, "c": 11.065}, "sites": [["Ca", "6a", 0, 0, 0.25], ["Ca", "18e", 0.369, 0, 0.25], ["Co", "6b", 0, 0, 0], ["O", "36f", 0.0293, 0.1846, 0.4003]], "relaxed_in": "r²SCAN+U (U = 2.3 eV on Co)", "starting_structure": "a calculated one from the Alexandria database"}, "ground_state": {"method": "r²SCAN+U", "program": "dft", "energy_above_hull_meV_per_atom": 20, "magnetic_order": "antiferromagnetic"}, "notes_on_the_results": {"notes": ["Those differ slightly, which adds to the error of any difference between the runs, and can by itself fail a check.", "The conductivity isn't settled, since the fitted force constants miss the cubic forces by 27.7%, where the limit is 25%. That is a failure of the fit, which in a magnet or a metal can come of the electrons changing their state as the atoms move.", "The solution itself came to 4.70 W/(m K), as a mean over directions. That and the figures below may be far off, and count as no values. The force constants were fitted to the forces in 64 randomly displaced supercells, with Born charges found by perturbation theory with PBEsol+U, on the crystal as relaxed in that, with a U of 3.32 eV on Co.", "By direction, the solution came to 4.36 W/(m K) in the plane of a and b, and 5.37 along c.", "The forces are those of the antiferromagnetic state that was calculated, at 0 K. Its spins or orbitals then have less symmetry than the crystal, so the fit averages the force constants over their domains, and misses the harmonic forces by 11.0%. Heat that the spins carry is left out, and so is their scattering of phonons. That scattering would lower the lattice's part, above all where the spins are disordered. In our test at 300 K, MnF₂, MnO and MnTe, and NiO and Fe₂O₃ with a U, came out at 0.7 to 1.4 times their measured conductivities, but Cr₂O₃ at 3.4 times.", "The heat capacity is 2.76 MJ/(m³ K). In displacements as large as classical thermal motion's, the cubic forces are 15% of the harmonic ones. The strongest bonds set that figure, which says little of a loosely held atom. Over all the modes, most of which carry little heat, the phonons' widths are on average 1.8% of their frequencies. Four-phonon collisions make 6% of the scattering of those that carry the heat.", "Half of the heat is carried by phonons below 97 cm⁻¹, and nine tenths below 284, in a spectrum that reaches 619. Half is carried by free paths of over 17 nm, in modes that hold 1.0% of the heat capacity. Half is carried by phonons that are faster than 3.8 km/s, and half by those that live longer than 3.9 ps. These medians follow whichever modes still carry the heat, so more scattering can raise them.", "By frequency, in steps of 50 cm⁻¹ from zero, the shares of the heat are 20, 33, 25, 8, 3, 3, 4 and 2%, with 4% above 400. By branch, counted from the lowest at each wavevector, the first 6 carry 22, 22, 25, 6, 4 and 1%, and the other 60 together 20%.", "These are the 8 modes with the largest shares of the heat on this mesh of 375 wavevectors, each with its number of equivalent wavevectors, its frequency, speed and lifetime, and their joint share: branch 3 at q = (1/5, 0, 0), ×6, 60 cm⁻¹, 6.9 km/s, 12 ps, 6.6%; branch 1 at q = (1/5, 0, 0), ×6, 35 cm⁻¹, 4.1 km/s, 18 ps, 3.7%; branch 3 at q = (0, 0, 1/5), ×2, 48 cm⁻¹, 7.7 km/s, 17 ps, 2.9%; branch 2 at q = (1/5, 0, 1/5), ×6, 49 cm⁻¹, 4.6 km/s, 12 ps, 2.6%; branch 3 at q = (1/5, 0, 1/5), ×6, 74 cm⁻¹, 6.8 km/s, 5.7 ps, 2.5%; branch 3 at q = (0, 1/5, 1/5), ×6, 72 cm⁻¹, 6.6 km/s, 5.6 ps, 2.3%; branch 2 at q = (0, 1/5, 1/5), ×6, 49 cm⁻¹, 4.6 km/s, 11 ps, 2.3%; branch 2 at q = (1/5, 0, 0), ×6, 37 cm⁻¹, 4.3 km/s, 9.6 ps, 2.1%. The modes nearest Γ also stand for the longer waves that the mesh misses, so their shares, and those of the lowest frequencies, depend on the mesh.", "It would be 6% higher without four-phonon scattering, 1% higher with one isotope of each element, and the same by relaxation times. Tunnelling between modes gives 13% of it, or 0.59 W/(m K), which is left out of the shares of the heat above. Our own correction for the longest sound waves, which phono3py's mesh samples poorly, gives 11% of the conductivity. In grains of 100 nm, whose walls scatter every phonon, it is 3.81 W/(m K), or 81% as much. That includes 0.59 W/(m K) of tunnelling, which was calculated again with the walls' scattering added to the modes' widths. Of the heat in those grains, tunnelling aside, half is carried below 106 cm⁻¹ and nine tenths below 320, and the lowest three branches carry 62%. With tunnelling, the conductivity within such a grain is 3.51 W/(m K) along a, 3.51 along b and 4.42 along c. Tunnelling isn't calculated again for the mean values without four-phonon scattering and with one isotope of each element, but is held at 0.59 W/(m K).", "By the fitted force constants, the lowest optical mode at Γ is 111 cm⁻¹, with 74% of its kinetic energy on Ca (39% on Ca1 and 35% on Ca2) and 26% on O; and the lowest mode of the waves that double the cell, at q = (1/2, 0, 1/2), is 90 cm⁻¹, moving the atoms mostly perpendicular to c, with 60% of its kinetic energy on Ca (37% on Ca2 and 23% on Ca1), 28% on O and 12% on Co. A mode can be low because its atoms are heavy, so these shares needn't show which atom is held most loosely.", "A separate calculation of its harmonic spectrum, by frozen waves, found no imaginary mode at its own wavevectors."]}, "run_times": {"this_property": ["Drawing of randomly displaced supercells: 2 s on 4 vCPUs (Intel Xeon).", "r²SCAN+U single point, with its SCF unconverged, 5 runs (110 atoms, spin-polarised): from 17 min (2×2×2 k-mesh) to 39 min (12 k-points) on 16 vCPUs (AMD EPYC), summing to 1.9 h.", "r²SCAN+U single point, 5 runs (110 atoms, spin-polarised): from 36 min (6 k-points) to 1.9 h (12 k-points) on 32 vCPUs, summing to 4.6 h.", "r²SCAN+U single point (88 atoms, 6 k-points, spin-polarised): 34 min on 16 vCPUs (AMD EPYC).", "r²SCAN+U single point, 62 runs (spin-polarised): from 59 s (88 atoms, 4 k-points) to 16 min (110 atoms, 12 k-points) on 16 vCPUs, summing to 3.6 h.", "PBEsol+U single point, 4 runs (22 atoms, spin-polarised): from 12 s (24 k-points, light settings) to 30 s (32 k-points) on 4 vCPUs (AMD EPYC), summing to 83 s.", "PBEsol+U search for the lowest filling of the orbitals, 2 runs (22 atoms, 12 k-points, spin-polarised, light settings): 17 to 91 s each on 4 vCPUs (AMD EPYC).", "PBEsol+U relaxation, 2 runs (22 atoms, spin-polarised): 18 s (32 k-points, 7 steps) and 35 s (144 k-points, 2 steps) on 16 vCPUs (AMD EPYC).", "PBEsol+U single point with band energies, 2 runs (22 atoms, 144 k-points, spin-polarised): 27 s (bands at 7 k-points) and 40 s (bands at 146 k-points) on 16 vCPUs (AMD EPYC).", "PBEsol+U DFPT permittivity and Born charges with their ground state (22 atoms, 96 k-points, further k-points of its own for the field's response, spin-polarised): 4.9 min on 16 vCPUs (AMD EPYC).", "phono3py and FourPhonon, phonon Boltzmann transport with three-phonon scattering and randomly sampled four-phonon processes, after a fit of force constants to given forces (22 atoms, 375 three-phonon q-points): 7.4 min on 16 vCPUs (AMD EPYC).", "Together these used 249 vCPU-hours."]}}